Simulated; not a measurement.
{"formula": "Cu3SnO4", "space_group": "Cm", "property": "relaxed structure and formation energy", "method": {"name": "r²SCAN", "program": "dft", "known_error": "On oxides and halides in our tests, it missed measured formation enthalpies by 0.07 eV per atom and volumes by 1% on average. Its competing phases and elements may have used any of our builds. Put on one zero, their energies agreed within 0.13 meV per atom in nine of ten, but about one magnetic run in fifty ended in another state."}, "notes": ["The values with spin–orbit coupling rest on a further run, with no atom moved and the spins started along c. All the others leave it out.", "The hull is built from a list of measured and predicted phases of these elements, in the same method. Most of those were relaxed by a learned potential and then loosely by DFT, which in a few left the potential's cell as it was.", "In our tests the cohesive energies of 22 transition metals missed by 0.4 eV per atom on average, and a compound carries its elements' errors in proportion.", "The states at the Fermi level are averaged over about 0.1 eV.", "A label such as Cu1 counts that element's sites, in the structure's order.", "The formation energy is relative to fcc Cu, grey Sn and O₂ molecules.", "Our list of phases has no other structure of this formula, so none was compared.", "r²SCAN binds monovalent Cu in oxides too weakly against divalent Cu and the metal, by about 0.1 eV for each Cu atom in our test against measurement. So it makes Cu₂O unstable against CuO and Cu, though the real one is stable.", "Without a U, r²SCAN can turn an insulating oxide or halide with moments into a metal.", "r²SCAN can give a metal moments that are too large, or that the real one lacks, and can choose the wrong order."], "caution": "Some of these results are doubtful; see the notes after them.", "structure": {"cell": {"a": 6.558, "b": 6.543, "c": 5.63, "beta": 123.13}, "sites": [["Cu", "2a", 0, 0, 0], ["Cu", "4b", 0.0386, 0.2155, 0.6288], ["Sn", "2a", 0.5965, 0, 0.1827], ["O", "2a", 0.5002, 0, 0.4565], ["O", "2a", 0.9584, 0, 0.3448], ["O", "4b", 0.4524, 0.2247, 0.9046]], "relaxed_in": "r²SCAN", "before_relaxation": {"source": "a guess, made by putting other elements into a known structure and scaling its cell", "space_group": "I-42m", "cell": {"a": 4.557, "c": 9.148}, "sites": [["Cu", "2a", 0, 0, 0], ["Cu", "4d", 0, 0.5, 0.25], ["Sn", "2b", 0, 0, 0.5], ["O", "8i", 0.2342, 0.2342, 0.1329]]}}, "values": {"formation_energy_eV_per_atom": -0.816, "energy_above_hull_meV_per_atom": 270, "cohesive_energy_eV_per_atom": 4.1, "band_gap_eV": 0.0, "states_at_fermi_level_per_eV_per_atom": 0.24, "unenhanced_sommerfeld_coefficient_mJ_per_K2_per_mol_of_atoms": 0.57, "density_g_per_cm3": 6.13, "volume_Å3_per_atom": 12.65, "magnetic_order": "ferromagnetic", "kind_of_order_is_decided_in_this_method": false, "net_moment_μB_per_formula_unit": 1.01, "formation_energy_with_spin_orbit_eV_per_atom": -0.814, "band_gap_with_spin_orbit_eV": 0.0, "states_at_fermi_level_with_spin_orbit_per_eV_per_atom": 0.24, "dimensions_of_bonding": 3, "is_polar": true, "nearest_neighbours_Å": {"Cu–O": 1.86, "Sn–O": 1.96}, "neighbours": {"Cu1": "3 O (2 at 1.86 and 1 at 2.10 Å, the nearest two 152° apart) and 2 Cu at 2.65 Å [CuO₃, with angles of 100 and 152°]", "Cu2": "4 O at 1.96 to 2.27 Å, 2 Cu at 2.65 and 2.82 Å and 1 Sn at 2.96 Å [CuO₄, with angles of 95 to 136°]", "Sn": "4 O (1 at 1.96, 2 at 1.97 and 1 at 2.02 Å) and 2 Cu at 2.96 Å [SnO₄ tetrahedron, angles 96 to 117°]", "O1": "1 Sn at 1.96 Å and 2 Cu at 2.05 Å", "O2": "3 Cu (2 at 1.98 and 1 at 2.10 Å) and 1 Sn at 2.02 Å", "O3": "3 Cu (1 at 1.86, 1 at 1.96 and 1 at 2.27 Å) and 1 Sn at 1.97 Å"}, "lowest_mixture_of_other_formulas": [{"formula": "CuO", "space_group": "C2/c", "share_of_atoms": 0.5, "formation_energy_eV_per_atom": -0.771, "structure_is_from": "the Materials Project"}, {"formula": "SnO2", "space_group": "P4_2/mnm", "share_of_atoms": 0.375, "formation_energy_eV_per_atom": -1.869, "structure_is_from": "the Materials Project"}, {"formula": "Cu", "share_of_atoms": 0.125}], "energy_above_that_mixture_meV_per_atom": 270}, "notes_on_the_results": {"notes": ["DFT reaches this structure both by itself and after a learned potential has taken the relaxation's first steps. No distortion of lower symmetry was looked for, except any that an order of spins or orbitals brings, so the crystal may be unstable against one.", "The crystal's relaxation began in space group I-42m with 8 atoms in the primitive cell, and didn't keep that symmetry.", "Through its 3 O, Cu1 shares corners with 6 Cu (Cu–O–Cu 88 to 129°) and 3 Sn. Through its 4 O, Cu2 shares corners with 7 Cu (Cu–O–Cu 88 to 130°) and 4 Sn. Through its 4 O, Sn shares corners with 11 Cu.", "The magnetic order is undecided, since the lowest states are too close to rank with confidence.", "It has no gap, as the valence and conduction bands overlap, by at least 0.28 eV.", "With spin–orbit coupling it has no gap, as the valence and conduction bands, of both spins together, overlap by at least 0.26 eV. Without it there is none, as they overlap by at least 0.28 eV. The two overlaps come from different k-points, so a change in them needn't all be the coupling's."]}, "run_times": {"relaxation_and_ground_state": ["The learned potential PET-MAD, first guess at the structure, which DFT may not use (8 atoms): 11 s on 4 vCPUs (AMD EPYC).", "r²SCAN single point, 10 runs: from 7 s (8 atoms, 245 k-points, light settings) to 29 s (8 atoms, 864 k-points, spin-polarised) on 4 vCPUs (AMD EPYC), summing to 2.5 min.", "r²SCAN single point, 9 runs (spin-polarised): from 11 s (16 atoms, 128 k-points, light settings) to 29 s (16 atoms, 432 k-points) on 16 vCPUs (AMD EPYC), summing to 2.6 min.", "r²SCAN relaxation, 2 runs (spin-polarised): 12 s (8 atoms, 400 k-points, 5 steps) and 80 s (16 atoms, 192 k-points, 15 steps) on 16 vCPUs (AMD EPYC).", "r²SCAN relaxation (8 atoms, 147 k-points, spin-polarised, 5 steps): 16 s on 4 vCPUs (AMD EPYC).", "r²SCAN single point with band energies, 5 runs (8 atoms, 896 k-points, spin-polarised): from 21 s (bands at 8 k-points) to 69 s (bands at 1,035 k-points) on 16 vCPUs (AMD EPYC), summing to 3.4 min.", "r²SCAN single point with density of states (8 atoms, 180 k-points, 1,440-point k-mesh for the density of states, spin-polarised): 22 s on 16 vCPUs (AMD EPYC).", "r²SCAN+SOC single point with density of states (8 atoms, 180 k-points, 1,440-point k-mesh for the density of states): 2.8 min on 16 vCPUs (AMD EPYC).", "r²SCAN+SOC single point with band energies (8 atoms, 180 k-points, bands at 19 k-points): 63 s on 16 vCPUs (AMD EPYC).", "Together these used 3.3 vCPU-hours."]}}